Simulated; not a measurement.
{"material": "amorphous B₄₅Si₃₂P₂₃ oxide", "nominal_atomic_percent": {"B": 15.57, "O": 65.4, "P": 7.96, "Si": 11.07}, "how_its_cells_were_made": "The learned potential PET-MAD-S 1.6 cooled 6 melts of about 100 atoms (starting temperature 3900 to 4500 K) at 110 to 120 K/ps, with its pressure corrected to DFT's, to 45% of their starting temperature, and then to 300 K in a few ps. VASP, in r²SCAN+rVV10 without spin, then relaxed each glass's atoms and volume at 0 K. Springs kept the hot anions from pairing. So fast a quench leaves more disorder than a real glass has, and the composition may really crystallise or unmix.", "cell": "Number 6 of 6. One cell's values scatter about the glass's.", "atoms_in_the_cell": {"B": 16, "O": 66, "P": 8, "Si": 11}, "structure": {"method": "A learned potential's quench, last relaxed in r²SCAN+rVV10 by our DFT code.", "cubic_cell_side_angstrom": 10.833, "positions_angstrom": {"B": [[6.04, 3.34, 0.87], [3.73, 7.86, 4.3], [3.94, 1.35, 6.9], [8.72, 5.71, 9.06], [6.96, 0.28, 5.96], [10.38, 9.89, 6.72], [3.02, 9.08, 8.57], [7.71, 4.4, 7.12], [9.1, 0.63, 5.31], [5.99, 0.79, 8.13], [4.48, 0.83, 4.36], [5.41, 9.47, 4.99], [7.04, 8.03, 2.17], [1.19, 1.13, 1.33], [1.44, 2.89, 10.62], [6.04, 10.41, 1.93]], "O": [[1.69, 2.26, 9.44], [2.87, 6.02, 1.28], [0.87, 1.09, 2.72], [9.04, 1.09, 8.83], [4.17, 7.93, 0.34], [2.77, 1.28, 1.18], [2.46, 4.37, 8.07], [9.19, 7.03, 8.74], [2.04, 4.13, 10.83], [6.56, 0.44, 9.33], [4.43, 1.3, 5.63], [1.18, 7.5, 6.3], [6.12, 6.85, 9.86], [9.3, 10.57, 6.36], [7.69, 5.3, 8.08], [6.31, 9.1, 1.76], [4.94, 8.21, 4.98], [8.89, 3.7, 6.78], [2.61, 8.87, 4.75], [4.64, 0.92, 8.01], [7.82, 8.08, 3.32], [2.77, 4.15, 5.43], [5.94, 4.66, 0.6], [8.27, 0.32, 0.28], [5.05, 4.92, 4.58], [7.28, 5.95, 4.79], [2.16, 9.35, 9.55], [4.88, 10.4, 4.09], [10.46, 9.12, 7.82], [7.22, 2.67, 0.83], [0.66, 9.9, 5.85], [9.23, 5.76, 3.03], [0.56, 5.21, 1.65], [4.85, 2.63, 1.12], [2.56, 3.86, 2.52], [10.12, 1.26, 4.74], [0.69, 5.91, 4.18], [8.29, 5.55, 10.4], [4.89, 3.89, 8.62], [4.23, 5.66, 6.86], [6.99, 6.85, 1.51], [10.74, 5.35, 6.62], [6.81, 1.04, 7.07], [0.85, 10.81, 0.57], [10.6, 3.51, 3.58], [6.35, 9.88, 5.88], [6.64, 4.13, 6.27], [6.91, 0.5, 2.4], [9.93, 4.69, 8.86], [3.7, 6.11, 9.22], [9.54, 7.25, 5.19], [7.79, 0.78, 4.98], [2.65, 9.3, 7.22], [0.68, 2.35, 0.74], [8.3, 9.5, 9.31], [9.2, 1.75, 2.3], [1.75, 8.42, 1.2], [7.02, 3.61, 3.75], [4.83, 0.06, 1.41], [3.78, 7.93, 2.9], [2.66, 1.8, 7.06], [0.36, 3.04, 7.36], [4.28, 8.57, 8.69], [4.17, 1.66, 3.29], [3.24, 6.56, 4.76], [10.6, 8.65, 10.35]], "P": [[3.72, 5.25, 5.38], [2.06, 4.72, 1.45], [10.19, 4.19, 7.47], [8.14, 0.21, 9.56], [6.56, 4.55, 4.76], [3.91, 4.91, 8.25], [1.81, 8.89, 6.02], [4.13, 1.42, 1.75]], "Si": [[8.47, 6.77, 4.03], [4.62, 7.38, 9.75], [1.14, 9.36, 0.02], [9.62, 8.52, 9.08], [10.46, 1.92, 3.29], [6.86, 5.94, 0.16], [1.88, 2.84, 7.97], [3.11, 7.61, 1.51], [7.92, 1.37, 1.49], [10.68, 5.02, 3.1], [0.11, 6.52, 5.53]]}}, "density": {"method": "The volume that VASP's r²SCAN+rVV10 gave after the learned potential's quench.", "known_error": "It was 4% from the measured density (root mean square) in 45 oxide glasses and dense films.", "g_per_cm3": 2.33}, "thermal_conductivity": {"method": "Calculated by the harmonic theory of Allen and Feldman, in r²SCAN+rVV10 without spin, by our plane-wave PAW DFT code. That relaxed the cell's atoms again at its volume, to 0.003 eV/Å, and found its force constants by perturbation theory, at 500 eV and Γ. They were interpolated to 4×4×4 wavevectors, with the long-ranged forces of the Born charges. A mode's diffusivity sums its couplings to the others by the heat flux, and we gave that sum's delta function a Gaussian's standard deviation of 1.7 meV, which is four spacings of the lower half of the modes. The modes have Bose–Einstein statistics, and the structure is frozen at every temperature. Anharmonicity, the long free paths of sound waves, any electrons' heat and a film's interfaces are left out.", "known_error": "It usually reads low, and it failed its check on films. For about 55 bulk oxide glasses at room temperature, it gave a median 0.8 of the measured value, and 0.65 to 1.1 for eight in ten. About a quarter of those were measured as diffusivities, which we multiplied by our own heat capacities. For 19 oxide and nitride films the median was 0.8 too, but that range was 0.5 to 1.6, and it predicted the changes between one laboratory's films no better than assuming none. In–Zn and In–Ga–Zn oxides read 0.45 to 0.75, and no oxide of Hf or Zr could be checked. Other temperatures are nearly unchecked, and the cold values can be much lower still, as Si₃N₄'s was at 100 K.", "at_300_k_w_per_m_k": 0.763, "along_x_y_and_z_at_300_k_w_per_m_k": [0.789, 0.706, 0.796], "by_temperature_w_per_m_k": {"100 K": 0.368, "150 K": 0.513, "200 K": 0.619, "250 K": 0.7, "300 K": 0.763, "400 K": 0.856, "500 K": 0.919, "600 K": 0.963}}, "dielectric_response": {"method": "Perturbation theory in r²SCAN+rVV10 by our DFT code, on a shifted 2×2×2 mesh, with the ions' part from the harmonic modes at Γ. One soft mode can dominate that part in a cell.", "known_error": "These weren't themselves checked against measurements. In 356 oxide cells both constants were a median 2% above those of a method in VASP, whose static constant erred by about 25% against measured oxides. That one was 1.6 to 1.8 times too high for five of nine films with much La or Zr, and only 0.4 to 0.6 of the four highest measured constants, those of Nb₂O₅, SrTa₂O₆, LaLuO₃ and a bismuth borate.", "electronic_dielectric_constant": 2.3, "static_dielectric_constant": 4.18, "mean_born_charges_e": {"B": 2.38, "O": -1.56, "P": 3.51, "Si": 3.37}}, "run_times": ["r²SCAN+rVV10 relaxation, perturbation theory with a field and Allen–Feldman sums in our DFT code (101 atoms): 407 s on 16 vCPUs (AMD EPYC)."]}